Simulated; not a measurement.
{"formula": "Ba2HfF8", "space_group": "Cm", "property": "band gap under pressure", "method": {"name": "r²SCAN, from cells of slightly less and more volume with the shape and atoms relaxed, at 0 K", "program": "dft", "known_error": "In our tests of r²SCAN on nine mostly stiff crystals without moments, the gap's dE/d ln V was on average 1.0 eV from the measured one and its dE/dP 7 meV per GPa, though a soft crystal's error per GPa can be many times that."}, "notes": ["The slopes leave out spin–orbit coupling, which can change them.", "The remaining notes are on the crystal's structure and ground state.", "The gap of a halide in r²SCAN is typically 25 to 35% too narrow, by our tests."], "caution": "The crystal's structure or ground state is in some doubt; see the notes after the results.", "structure": {"cell": {"a": 6.472, "b": 15.354, "c": 4.185, "beta": 125.24}, "sites": [["Ba", "4b", 0, 0.1666, 0], ["Hf", "2a", 0.4895, 0, 0.0736], ["F", "2a", 0.1767, 0, 0.0805], ["F", "2a", 0.6103, 0, 0.6642], ["F", "4b", 0.0032, 0.271, 0.4946], ["F", "4b", 0.2701, 0.4101, 0.305], ["F", "4b", 0.2982, 0.1046, 0.748]], "relaxed_in": "r²SCAN", "starting_structure": "a calculated one from the Alexandria database"}, "values": {"gap_slope_with_pressure_meV_per_GPa": 42.9, "gap_slope_with_log_volume_eV": -2.01, "least_direct_gap_slope_with_log_volume_eV": -2.01, "hydrostatic_bulk_modulus_GPa": 46.9}, "ground_state": {"method": "r²SCAN", "program": "dft", "energy_above_hull_meV_per_atom": 59, "band_gap_eV": 7.22, "band_gap_with_spin_orbit_eV": 7.19, "magnetic_order": "none"}, "notes_on_the_results": {"notes": ["With 2% less and more volume (steps of 0.02 in ln V), and the shape and atoms relaxed, the pressure changes by +0.95 and −0.93 GPa, which is a bulk modulus of 46.9 GPa. Each 1% of volume changes a by 0.00%, b by 0.95% and c by −0.02%, and the angles too.", "The r²SCAN gap changes by +39 meV when squeezed and by −42 meV when stretched, so dE/d ln V is −2.01 eV and dE/dP is 42.9 meV per GPa.", "The gap stays direct, so the least direct gap has nearly the same slope.", "The remaining notes are on the crystal's structure and ground state.", "The crystal lies 59 meV per atom above another structure of this formula, one built by analogy with a form of Ba₂ZrF₈, in space group Pnma."]}, "run_times": {"this_property": ["r²SCAN relaxation in a fixed cell, 9 runs (11 atoms, 240 k-points): from 12 s (1 step) to 26 s (4 steps) on 16 vCPUs (AMD EPYC), summing to 2.9 min.", "r²SCAN single point with band energies, 3 runs (11 atoms, 60 k-points): from 22 s (bands at 70 k-points) to 22 s (bands at 72 k-points) on 4 vCPUs (AMD EPYC), summing to 66 s.", "Together these used 51 vCPU-minutes."]}}